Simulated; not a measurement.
{"formula": "SiO2", "space_group": "P3_221", "property": "a dopant's or impurity's charge states, levels and formation energy", "of": {"defect": "interstitial Pt"}, "series": ["Guests between the atoms in SiO2 (P3_221)", "Pt between the atoms in different crystals"], "results": {"r²SCAN": {"method": {"name": "r²SCAN supercell at one k-point, searched from several starting structures in PBEsol, with more supplied afterwards, corrected for its size, and set against HSE06's band edges, with the energies of the states that are stable or nearly so from a larger supercell of 162 atoms", "program": "VASP 6.6.1 for the supercells and the alignment of the band edges, and our DFT code for the host's permittivities, gap in HSE06 and competing phases, with our own scripts for the search, the relaxations and the size correction", "known_error": "As it's run here, against 10 measured levels of interstitials (all in Si or Ge), this method was 0.08 eV off on average, or 7% of the gap (18% at worst), where guessing mid-gap is 27% off. Any that it didn't find in the gap (2) count as at its edge. That passed our mark. As it's run here, against 33 measured levels of 4d and 5d metals on a site (21 in Si or Ge), this method was 0.18 eV off on average, or 14% of the gap (35% at worst), and mostly too high, where guessing mid-gap is 26% off. Any that it didn't find in the gap (5) count as at its edge. That passed our mark. The tests of the method as it's run here weren't blind: the calculation, and our rules for which values count, were refined after results on those cases had been seen, though nothing was fitted to them. Formation energies were checked only for 8 interstitial 3d metals in Si, and were 0.43 eV (16%) from measured ones on average, and mostly too low.", "formation_energies": "They are VASP's, all lowered by 0.12 eV, which is our DFT code's difference from it on single points at a charge of 0, each with its own elements. That is because VASP's PAW files here are lighter."}, "values": {"host_band_gap_in_HSE06_eV": 7.79, "stable_charges": [2, 1, 0, -2], "transition_levels": [{"charges": "+2/+1", "above_valence_band_eV": 1.87, "below_conduction_band_eV": 5.92}, {"charges": "+1/0", "above_valence_band_eV": 3.46, "below_conduction_band_eV": 4.34}, {"charges": "0/-2", "above_valence_band_eV": 5.69, "below_conduction_band_eV": 2.11}], "formation_energy_with_fermi_level_at_valence_band_top_eV": {"+3": -0.11, "+2": -0.49, "+1": 1.39, "0": 4.84, "-1": 11.22, "-2": 16.22, "-3": 24.33}, "formation_energy_with_fermi_level_in_mid_gap_eV": 4.84, "growth_for_these_energies": {"favours_the_defect": "most", "chemical_potentials_from_elements_at_0_K_eV": {"Pt": 0.0}, "in_equilibrium_with": ["elemental Pt"]}, "unpaired_electrons": {"+2": 0, "+1": 1, "0": 0, "-2": 0}, "capture_of_a_carrier": {"charge_before": 1, "captures": "electron", "zero_phonon_line_eV": 4.34, "relaxation_energy_eV": 1.48, "mean_phonon_energy_meV": 62, "huang_rhys_factor": null, "classical_barrier_to_nonradiative_capture_eV": 1.39, "emission_peak_if_radiative_eV": 2.86, "emission_width_at_300_K_eV": 0.78}, "further_charges_may_be_stable": true}, "bader_charges": {"method": "Bader's partition of r²SCAN's density in our DFT code, on VASP's structures and spins, in units of e. They are usually much smaller than formal charges.", "by_the_cell's_charge": {"+2": {"guest": 0.93, "nearest_neighbours": [{"element": "O", "count": 4, "mean_charge": -1.51, "in_the_perfect_crystal": -1.68}]}, "+1": {"guest": 0.52, "nearest_neighbours": [{"element": "O", "count": 2, "mean_charge": -1.57, "in_the_perfect_crystal": -1.68}]}, "0": {"guest": -0.18, "nearest_neighbours": [{"element": "Si", "count": 1, "mean_charge": 3.26, "in_the_perfect_crystal": 3.37}, {"element": "O", "count": 2, "mean_charge": -1.54, "in_the_perfect_crystal": -1.68}]}, "−2": {"guest": -1.32, "nearest_neighbours": [{"element": "Si", "count": 2, "mean_charge": 3.11, "in_the_perfect_crystal": 3.37}, {"element": "O", "count": 1, "mean_charge": -1.53, "in_the_perfect_crystal": -1.68}]}}}, "second_code": {"method": "Our DFT code repeated the stable states in r²SCAN as single points on VASP's structures and spins, with its own PAW files and its own energies of the elements. It then searched each for a lower electronic state, with the spin free and the atoms held. The structures, the band edges, any change in a larger supercell and any hydrogen-like estimate are taken from the first calculation, so those aren't checked.", "levels_above_valence_band": {"(+2/+1)": {"VASP_eV": 1.87, "dft_eV": 1.95, "difference_as_percent_of_the_gap": 1.0}, "(+1/0)": {"VASP_eV": 3.46, "dft_eV": 3.46, "difference_as_percent_of_the_gap": 0.1}, "(0/−2)": {"VASP_eV": 5.69, "dft_eV": 5.69, "difference_as_percent_of_the_gap": 0.1}}, "formation_energy_from_the_elements_in_mid_gap": {"VASP_eV": 4.96, "dft_eV": 4.84, "difference_as_percent": -2.5}, "search_by_charge": {"+2": "It found no state more than 0.05 eV lower.", "+1": "It found no state more than 0.05 eV lower.", "0": "It found no state more than 0.05 eV lower.", "−2": "It found no state more than 0.05 eV lower."}}, "g0w0": {"method": "Our DFT code ran G₀W₀ from r²SCAN, without spin–orbit coupling, on the host's own cell, with a k-mesh of 3×3×3, and on the defect's closed shells, with the supercell's 72 sites and one k-point. A closed shell's quasiparticle gives the level with the atoms held, and our own code corrects that for the cell's size, taking its charge as a point. VASP's energy of the relaxation that follows is added where an electron leaves, and subtracted where one arrives. A level that takes several electrons at once is the mean of its steps. These levels weren't converged in the cell's size or checked against measurements, and a d or f level can depend strongly on the functional from which G₀W₀ starts.", "host's_gap_eV": 9.7, "levels": {"(+2/+1)": {"r²SCAN's_level_as_percent_of_HSE06's_gap": 24, "G₀W₀'s_level_above_its_valence_band_eV": 2.66, "as_percent_of_its_gap": 27, "steps": [{"from_charge": 2, "to_charge": 1, "G₀W₀'s_level_with_the_atoms_held_eV": 4.33, "r²SCAN's_relaxation_energy_eV": 1.63, "change_in_a_larger_supercell_eV": -0.04}]}, "(+1/0)": {"r²SCAN's_level_as_percent_of_HSE06's_gap": 44, "G₀W₀'s_level_above_its_valence_band_eV": 4.5, "as_percent_of_its_gap": 46, "steps": [{"from_charge": 0, "to_charge": 1, "G₀W₀'s_level_with_the_atoms_held_eV": 2.92, "r²SCAN's_relaxation_energy_eV": 1.67, "change_in_a_larger_supercell_eV": -0.1}]}, "(0/−2)": {"r²SCAN's_level_as_percent_of_HSE06's_gap": 73, "G₀W₀'s_level_above_its_valence_band_eV": 6.88, "as_percent_of_its_gap": 71, "steps": [{"from_charge": 0, "to_charge": -1, "G₀W₀'s_level_with_the_atoms_held_eV": 9.46, "r²SCAN's_relaxation_energy_eV": 2.04, "change_in_a_larger_supercell_eV": 0.31}, {"from_charge": -2, "to_charge": -1, "G₀W₀'s_level_with_the_atoms_held_eV": 4.48, "r²SCAN's_relaxation_energy_eV": 1.69, "change_in_a_larger_supercell_eV": -0.12}]}}}}, "HSE06": {"method": {"name": "HSE06 supercell at one k-point, with the atoms relaxed from where r²SCAN left them after a search in PBEsol, and also from where the other hybrid did, and from the structures that were supplied afterwards, and corrected for its size, with r²SCAN's changes of energy in a larger supercell of 162 atoms", "program": "Our DFT code, after the semilocal runs in VASP 6.6.1, with our own scripts for the search, the relaxations and the size correction", "known_error": "As it's run here, against 9 measured levels of interstitials (all in Si or Ge), this method was 0.13 eV off on average, or 12% of the gap (28% at worst), where guessing mid-gap is 26% off. Any that it didn't find in the gap (2) count as at its edge. That missed our pass mark, since it lacked over a fifth of the levels. It gave no value for 1 more. As it's run here, against 33 measured levels of 4d and 5d metals on a site (21 in Si or Ge), this method was 0.12 eV off on average, or 10% of the gap (32% at worst), and mostly too high, where guessing mid-gap is 26% off. Any that it didn't find in the gap (6) count as at its edge. That passed our mark. The tests of the method as it's run here weren't blind: the calculation, and our rules for which values count, were refined after results on those cases had been seen, though nothing was fitted to them."}, "values": {"host_band_gap_eV": 7.82, "stable_charges": [2, 1, 0, -2], "transition_levels": [{"charges": "+2/+1", "above_valence_band_eV": 1.88, "below_conduction_band_eV": 5.94}, {"charges": "+1/0", "above_valence_band_eV": 3.59, "below_conduction_band_eV": 4.23}, {"charges": "0/-2", "above_valence_band_eV": 5.72, "below_conduction_band_eV": 2.1}], "capture_of_a_carrier": {"charge_before": 1, "captures": "electron", "zero_phonon_line_eV": 4.23, "relaxation_energy_eV": 1.5, "mean_phonon_energy_meV": 64, "huang_rhys_factor": null, "classical_barrier_to_nonradiative_capture_eV": 1.25, "emission_peak_if_radiative_eV": 2.74, "emission_width_at_300_K_eV": 0.79}, "further_charges_may_be_stable": true}}, "DD-RSH-CAM": {"method": {"name": "DD-RSH-CAM supercell at one k-point, with the atoms relaxed from where r²SCAN left them after a search in PBEsol, and also from where the other hybrid did, and from the structures that were supplied afterwards, and corrected for its size, with r²SCAN's changes of energy in a larger supercell of 162 atoms", "program": "Our DFT code, after the semilocal runs in VASP 6.6.1, with our own scripts for the search, the relaxations and the size correction", "known_error": "As it's run here, against 9 measured levels of interstitials (all in Si or Ge), this method was 0.23 eV off on average, or 20% of the gap (54% at worst), and mostly too high, where guessing mid-gap is 26% off. Any that it didn't find in the gap (2) count as at its edge. That missed our pass mark, since it lacked over a fifth of the levels. It gave no value for 1 more. As it's run here, against 31 measured levels of 4d and 5d metals on a site (21 in Si or Ge), this method was 0.17 eV off on average, or 13% of the gap (32% at worst), and mostly too high, where guessing mid-gap is 25% off. Any that it didn't find in the gap (6) count as at its edge. That passed our mark. It gave no value for 2 more. The tests of the method as it's run here weren't blind: the calculation, and our rules for which values count, were refined after results on those cases had been seen, though nothing was fitted to them."}, "values": {"host_band_gap_eV": 10.96, "stable_charges": [3, 2, 1, 0, -2, -3], "transition_levels": [{"charges": "+3/+2", "above_valence_band_eV": 1.19, "below_conduction_band_eV": 9.77}, {"charges": "+2/+1", "above_valence_band_eV": 3.54, "below_conduction_band_eV": 7.42}, {"charges": "+1/0", "above_valence_band_eV": 6.17, "below_conduction_band_eV": 4.8}, {"charges": "0/-2", "above_valence_band_eV": 8.02, "below_conduction_band_eV": 2.94}, {"charges": "-2/-3", "above_valence_band_eV": 10.47, "below_conduction_band_eV": 0.49}], "capture_of_a_carrier": {"charge_before": 0, "captures": "hole", "zero_phonon_line_eV": 6.17, "relaxation_energy_eV": 2.05, "mean_phonon_energy_meV": 59, "huang_rhys_factor": 35.1, "classical_barrier_to_nonradiative_capture_eV": 2.06, "emission_peak_if_radiative_eV": 4.11, "emission_width_at_300_K_eV": 0.91}, "further_charges_may_be_stable": true}}}, "agreement": "The functionals r²SCAN, HSE06 and DD-RSH-CAM agree that this defect can turn positive (a donor level) or negative (an acceptor level), but not on its charges: in r²SCAN and HSE06 it is stable at a charge of +2, +1, 0 and −2; in DD-RSH-CAM at +3, +2, +1, 0, −2 and −3. A level counts here however deep it is, and needn't dope the crystal. Further charges may be stable in each. Of the levels that can be compared, (+1/0) differs most: r²SCAN, HSE06 and DD-RSH-CAM put it 44%, 46% and 56% of the way up their gaps, and differ by 12% of the gap. These results aren't independent: they share the structures that were supplied, the hybrids otherwise start from r²SCAN's structures and spins, or from each other's, and try no other charge, and r²SCAN takes HSE06's band edges.", "formation_energy_from_the_elements_in_mid_gap": {"about": "The guest comes from its element at 0 K, and any atom that it replaces returns to its own, so no compound limits their chemical potentials. The Fermi level is in the middle of HSE06's gap, and each method has its own lowest charge there. The elements have r²SCAN's structures and magnetic orders in each method, but for weak moments and moves worth under 0.05 eV, and any change that r²SCAN found in a larger supercell is added in each. Unless it's noted otherwise, the r²SCAN and rev-vdW-DF2 values are VASP's, shifted by our DFT code's difference from it on single points in r²SCAN. The HSE06 value comes from the same code and supercells as its levels, with no dispersion forces. The rev-vdW-DF2 value comes from single points in VASP on r²SCAN's structures and spins, at each charge within 0.5 eV of the lowest in r²SCAN. HSE06's and rev-vdW-DF2's formation energies haven't been checked against measurements. HSE06's value rests on elemental Pt, and a hybrid is poorly suited to a metal with partly filled d bands.", "r²SCAN": {"program": "VASP, shifted towards our DFT code", "charge": 0, "energy_eV": 4.84}, "HSE06": {"program": "our DFT code", "charge": 0, "energy_eV": 4.77, "by_charge_with_fermi_level_at_valence_band_top_eV": {"+2": -0.7, "+1": 1.18, "0": 4.77, "−2": 16.21}}, "rev-vdW-DF2": {"program": "VASP, shifted towards our DFT code", "charge": 0, "energy_eV": 4.67}, "agreement": {"on_the_sign": "they agree", "spread_eV": 0.17, "spread_as_percent_of_the_mean_size": 4}}, "explaining_quantities": {"about": "These are for the first supercell, and the charges that came out stable, except those whose energy is only an estimate. Each functional relaxes from the last one's structure, and stops once it's predicted to gain under 8 meV more (16 in r²SCAN, after its first step), so distances may be a few hundredths of an Å off its own minimum, or still the last one's. One k-point can split bonds that should be equal, by as much as 6% for a soft centre in a narrow gap, and so a splitting of that size doesn't show a real distortion. A guest's move off its site may be false too. Orbitals are Kohn–Sham ones at the supercell's one k-point, which misses the band edges, and count from that functional's own valence-band top with no correction for the cell's charge, so they aren't transition levels. The nearest atoms needn't all be bonded.", "host_band_edges_on_r²SCAN's_structure_with_the_mean_potentials_aligned": {"r²SCAN": {"valence_band_top_eV": 0.0, "conduction_band_bottom_eV": 6.6}, "HSE06": {"valence_band_top_eV": -0.89, "conduction_band_bottom_eV": 6.9}}, "host_static_permittivity_in_r²SCAN_principal_values": [4.4, 4.4, 4.6], "r²SCAN": {"moments_and_shares": "within VASP's atomic spheres", "by_charge": {"+2": {"nearest_atoms_Å": {"O": [2.04, 2.04, 2.16, 2.16]}, "largest_move_of_a_host_atom_Å": 0.32, "the_cell's_moment_μB": 0, "highest_filled_orbital": {"eV": 0.61, "percent_on_the_guest": 78}, "lowest_empty_orbital": {"eV": 2.57, "percent_on_the_guest": 69}}, "+1": {"nearest_atoms_Å": {"O": [2.07, 2.07, 2.57, 2.59]}, "largest_move_of_a_host_atom_Å": 0.3, "the_cell's_moment_μB": 1, "moment_on_the_guest_μB": 0.76, "highest_filled_orbital": {"eV": 2.07, "percent_on_the_guest": 90}, "lowest_empty_orbital": {"eV": 3.34, "percent_on_the_guest": 81}}, "0": {"nearest_atoms_Å": {"O": [2.01, 2.09], "Si": [2.35, 2.56]}, "largest_move_of_a_host_atom_Å": 0.65, "the_cell's_moment_μB": 0, "highest_filled_orbital": {"eV": 2.45, "percent_on_the_guest": 84}, "lowest_empty_orbital": {"eV": 6.25, "percent_on_the_guest": 52}}, "-2": {"no_atom_moved_in_this_functional": true, "nearest_atoms_Å": {"O": [2.06, 2.78], "Si": [2.17, 2.19]}, "largest_move_of_a_host_atom_Å": 3.07, "the_cell's_moment_μB": 0, "highest_filled_orbital": {"eV": 2.58, "percent_on_the_guest": 85}, "lowest_empty_orbital": {"eV": 6.37, "percent_on_the_guest": 48}}}}, "HSE06": {"moments_and_shares": "Hirshfeld's and Voronoi's, in our DFT code", "by_charge": {"+2": {"nearest_atoms_Å": {"O": [2.01, 2.01, 2.14, 2.14]}, "largest_move_of_a_host_atom_Å": 0.34, "the_cell's_moment_μB": 0, "highest_filled_orbital": {"eV": 0.58, "percent_on_the_guest": 65}, "lowest_empty_orbital": {"eV": 4.24, "percent_on_the_guest": 60}}, "+1": {"nearest_atoms_Å": {"O": [2.05, 2.05, 2.56, 2.58]}, "largest_move_of_a_host_atom_Å": 0.28, "the_cell's_moment_μB": 1, "moment_on_the_guest_μB": 0.78, "highest_filled_orbital": {"eV": 2.29, "percent_on_the_guest": 65}, "lowest_empty_orbital": {"eV": 5.0, "percent_on_the_guest": 70}}, "0": {"nearest_atoms_Å": {"O": [1.99, 2.07], "Si": [2.33, 2.6]}, "largest_move_of_a_host_atom_Å": 0.61, "the_cell's_moment_μB": 0, "highest_filled_orbital": {"eV": 2.78, "percent_on_the_guest": 69}, "lowest_empty_orbital": {"eV": 7.75, "percent_on_the_guest": 30}}, "-2": {"nearest_atoms_Å": {"O": [2.05, 2.79], "Si": [2.18, 2.19]}, "largest_move_of_a_host_atom_Å": 3.07, "the_cell's_moment_μB": 0, "highest_filled_orbital": {"eV": 2.74, "percent_on_the_guest": 74}, "lowest_empty_orbital": {"eV": 7.54, "percent_on_the_guest": 33}}}}, "DD-RSH-CAM": {"moments_and_shares": "Hirshfeld's and Voronoi's, in our DFT code", "by_charge": {"+3": {"nearest_atoms_Å": {"O": [1.94, 2.0, 2.08, 2.12, 2.25]}, "largest_move_of_a_host_atom_Å": 0.52, "the_cell's_moment_μB": 1, "moment_on_the_guest_μB": 0.77, "highest_filled_orbital": {"eV": -0.13, "percent_on_the_guest": 0}, "lowest_empty_orbital": {"eV": 5.5, "percent_on_the_guest": 70}}, "+2": {"nearest_atoms_Å": {"O": [1.99, 1.99, 2.17, 2.17]}, "largest_move_of_a_host_atom_Å": 0.29, "the_cell's_moment_μB": 0, "highest_filled_orbital": {"eV": 0.62, "percent_on_the_guest": 61}, "lowest_empty_orbital": {"eV": 7.49, "percent_on_the_guest": 63}}, "+1": {"nearest_atoms_Å": {"O": [2.07, 2.07, 2.6, 2.61]}, "largest_move_of_a_host_atom_Å": 0.29, "the_cell's_moment_μB": 1, "moment_on_the_guest_μB": 0.83, "highest_filled_orbital": {"eV": 2.51, "percent_on_the_guest": 67}, "lowest_empty_orbital": {"eV": 8.68, "percent_on_the_guest": 67}}, "0": {"nearest_atoms_Å": {"O": [1.97, 2.06], "Si": [2.34, 2.69]}, "largest_move_of_a_host_atom_Å": 0.53, "the_cell's_moment_μB": 0, "highest_filled_orbital": {"eV": 3.77, "percent_on_the_guest": 70}, "lowest_empty_orbital": {"eV": 11.16, "percent_on_the_guest": 20}}, "-2": {"nearest_atoms_Å": {"O": [2.05, 2.77], "Si": [2.17, 2.19]}, "largest_move_of_a_host_atom_Å": 3.09, "the_cell's_moment_μB": 0, "highest_filled_orbital": {"eV": 3.32, "percent_on_the_guest": 72}, "lowest_empty_orbital": {"eV": 10.83, "percent_on_the_guest": 31}}, "-3": {"nearest_atoms_Å": {"O": [2.17, 2.9], "Si": [2.17, 2.23]}, "largest_move_of_a_host_atom_Å": 3.21, "the_cell's_moment_μB": 1, "moment_on_the_guest_μB": 0.41, "highest_filled_orbital": {"eV": 7.06, "percent_on_the_guest": 36}, "lowest_empty_orbital": {"eV": 10.88, "percent_on_the_guest": 32}}}}}, "structure": {"host": {"relaxed_in": "r²SCAN", "relaxed_by": "our DFT code", "cell": {"a": 4.92, "c": 5.416}, "sites": [["Si", "3a", 0.4689, 0, "2/3"], ["O", "6c", 0.1439, 0.7308, 0.5489]], "starting_structure": "a measured one from the Crystallography Open Database"}, "defect_in_r²SCAN": {"supercell_vectors_Å": [[-4.92, -8.521, 0.0], [-9.839, 0.0, 0.0], [0.0, 0.0, -10.832]], "the_16_nearest_atoms_from_the_guest_by_charge_Å": {"+2": [["O", -0.23, -1.99, -0.36], ["O", -0.23, 1.99, 0.36], ["O", 0.53, 0.99, -1.84], ["O", 0.54, -0.99, 1.84], ["Si", 0.77, -2.41, 0.94], ["Si", 0.77, 2.41, -0.94], ["O", -2.27, 0.74, 1.58], ["O", -2.28, -0.74, -1.57], ["Si", -1.84, 2.15, 0.95], ["Si", -1.84, -2.15, -0.95], ["O", 2.59, -0.67, -1.55], ["O", 2.59, 0.67, 1.55], ["Si", 1.57, -0.1, -2.67], ["Si", 1.57, 0.1, 2.67], ["O", 2.24, -2.5, 0.35], ["O", 2.24, 2.5, -0.36]], "+1": [["O", -0.14, 2.05, 0.27], ["O", -0.13, -2.05, -0.28], ["O", 0.93, 1.23, -2.05], ["O", 0.96, -1.26, 2.04], ["O", -2.13, -0.76, -1.57], ["O", -2.13, 0.78, 1.56], ["Si", 0.95, 2.44, -0.95], ["Si", 0.96, -2.46, 0.93], ["Si", -1.67, -2.17, -0.94], ["Si", -1.69, 2.18, 0.9], ["O", 2.77, 0.6, 1.51], ["O", 2.76, -0.62, -1.54], ["Si", 1.83, -0.02, 2.68], ["Si", 1.82, 0.0, -2.7], ["O", 2.38, 2.57, -0.26], ["O", 2.38, -2.59, 0.22]], "0": [["O", -0.01, 1.95, 0.48], ["O", -0.15, -2.07, -0.3], ["Si", 0.95, 1.87, -1.05], ["Si", -1.63, 1.78, 0.87], ["O", -2.26, 0.44, 1.54], ["O", 1.1, -1.66, 2.07], ["O", -2.13, -1.04, -1.69], ["O", 1.17, 1.04, -2.47], ["Si", 0.95, -2.68, 0.83], ["Si", -1.64, -2.39, -0.99], ["O", 2.89, 0.23, 1.44], ["O", 2.43, 2.14, -0.42], ["Si", 1.94, -0.37, 2.61], ["O", -2.52, 2.16, -0.43], ["O", 2.81, -0.95, -1.72], ["O", 0.96, 0.77, 3.2]], "-2": [["O", 1.88, 0.8, 0.28], ["Si", -0.48, -2.03, 0.62], ["Si", -1.84, 0.22, -1.18], ["O", 0.98, -2.22, 1.36], ["O", 2.04, -0.41, -1.95], ["O", -1.24, 0.91, -2.56], ["O", -2.87, 1.32, -0.52], ["O", -0.55, -3.19, -0.53], ["O", -0.72, 0.94, 3.07], ["Si", 3.06, 0.6, -1.11], ["O", 1.18, 2.42, 1.93], ["O", -1.38, 2.74, 1.24], ["Si", 2.14, 2.49, 0.49], ["O", -1.55, -2.44, 1.77], ["Si", -0.32, 2.37, 2.41], ["O", -2.78, -0.99, -1.75]]}}}, "notes": {"on all the methods": ["Charges from +4 to −4 were calculated, in a supercell of 72 atoms whose images lie 9.8 Å apart. There, at one mean-value k-point, away from Γ, VASP relaxed 153 defect structures with PBEsol, and then, with r²SCAN, the best at each charge that the defect held. A relaxation stops, often at its first step in the second functional, once it is predicted to gain under 4 meV more in the first or 8 meV in the second (16 after its first step), and that gain is counted. One that runs out of steps may have up to 50 meV left. The size correction (after Kumagai and Oba) uses a static permittivity of 4.4 to 4.6 by axis. Of the structures in PBEsol, 84 began from random places, at charges of +3, +2, +1, 0, −1, −2 and −4, and three of these came to no usable end. Where PBEsol left other forms near the best there, the lowest few were relaxed in r²SCAN too. Last, 20 in PBEsol began from the best structure of a nearby charge, which led to a lower state at a charge of +2. That stage, with its finds carried to nearby charges, lowered the first supercell's own state by 0.15 eV at +2 and 0.05 eV at −2. Since the first supercell's size can decide between close structures, four more of them, at charges of −1 and −2, were relaxed in r²SCAN in a larger one too. So was one that came of relaxing a winner's structure at a nearby charge in the first supercell, at a charge of −1. For the charge −2 such a structure lies 0.18 eV (2% of HSE06's gap) below the earlier choice there, and 0.27 eV above it in the first supercell. It takes that one's place in both cells. Unless it was supplied later, a structure that was replaced didn't go on to the hybrids, in which it could be the lower. After all that, three more structures were supplied, since other runs of ours suggested a lower state or a further stable charge. At −2 there was one from a separate search of ours for the same defect, in r²SCAN and HSE06, whose moves of the atoms were copied from a wider supercell. At −2 and −3 there were two that we had reached by relaxations, at this charge or others, from a structure that our searches by DFT had found for another guest in this crystal. Each was relaxed in r²SCAN in the first supercell and, if it was sound there, in the larger one, which decides. That lowered r²SCAN's own state by 0.94 eV at −2 and 1.88 eV at −3. Each form that we had reached so was also tried in PBEsol at any nearby charge where it seemed promising, and only the best were supplied.", "The search was cut short on the side of more negative charges, so one that isn't counted may be stable near the conduction band.", "But for what was supplied, only its likeliest places and some random ones were calculated, so a lower one may have been missed.", "A guest that takes a host atom's site, and leaves that atom between the others, can count as this defect too, but the search often misses such forms. The values aren't compared with those of the two as separate defects, which may cost less.", "Only the nearest neighbours are listed, so longer bonds may be left out.", "Every value leaves out spin–orbit coupling, which in r²SCAN hardly changes the host's gap. It is strong in the 5d shell of Pt, so any level or spin that involves that shell is less sure.", "The host was relaxed with its symmetry kept. On a coarser k-mesh that both codes took, VASP's gap with the supercell's PAW files differs from our DFT code's in HSE06 by −0.005 eV (−0.1%), and in DD-RSH-CAM by −0.001 eV (+0.0%).", "DD-RSH-CAM's share of exact exchange comes from the electronic permittivity in r²SCAN, and wasn't made self-consistent. Fitted to the screening in the random-phase approximation on r²SCAN's bands, its inverse range is 1.42 Å⁻¹.", "The search can still miss a lower structure. In 91 settled defects of a random sample, twelve further random starting structures at each charge that they held lowered the least energy at some Fermi level by over 0.1 eV in 11, in r²SCAN's first supercell. The median of those falls was 0.4 eV (17% of the gap), and the largest 1.9 eV. Counting unstable charges too, 27 of 424 states fell by over 0.1 eV. This record's values include no such further random structures.", "At a charge of +2 and −2, the search's last stage replaced its earlier state, for a gain of under 0.5 eV. That earlier state could still be the lower in a larger supercell or a hybrid.", "To scale any error here, 0.1 eV is 1.3% of this crystal's gap in HSE06. The tests and other runs of ours that the methods' notes cite mostly used earlier builds of the programs."], "on r²SCAN": ["Aligned by the mean electrostatic potential, HSE06's valence-band top lies 0.89 eV below r²SCAN's, and its conduction-band bottom 0.30 eV above r²SCAN's, whose gap is 6.60 eV with the supercell's settings. Unless it is said below, a deep level stays put while those edges move, so its depth changes by that edge's shift.", "With r²SCAN, VASP also relaxed the states that are stable or nearly so in a larger supercell, of 162 atoms whose images lie 13.8 Å apart, and corrected them likewise. That changed their energies by +0.15 eV at +3, +0.02 eV at +2, −0.02 eV at +1, −0.11 eV at 0, +0.20 eV at −1, +0.07 eV at −2, −0.08 eV at −3 and +0.78 eV at −4. The results include those changes, while the structures and the relaxation that follows a capture are the first cell's. Any other charge takes the change of the nearest one that was repeated, or of that one's earlier structure where the larger cell chose another. Counting from the valence-band top, and with the structures that the larger cell chose, the first cell alone gave (+2/+1) at 1.91 eV; (+1/0) at 3.55 eV; (0/−2) at 5.60 eV. A still larger cell might move the formation energy by up to as much again, either way.", "The level (0/−2) takes more than one electron at once (negative U), and there the charge −1 lies 0.69 eV higher.", "At a charge of +2, it has 4 O at 2.04 to 2.16 Å. At a charge of +1, with one unpaired electron and 81% of the atoms' spin on one Pt, it has 2 O at 2.07 Å. At a charge of 0, it has 2 O at 2.01 to 2.09 Å and 1 Si at 2.35 Å. At a charge of −2, it has 1 O at 2.06 Å and 2 Si at 2.18 Å, and one O atom has moved 3.1 Å off its site.", "At a charge of +1 the defect can capture an electron from the conduction-band bottom, which frees 4.34 eV. The atoms then move, by 6.7 amu^½ Å in mass-weighted distance, and give 1.48 eV to phonons, so the emission peaks at 2.86 eV. Of that relaxation, 0.38 eV is the correction for the cell's size, mostly for the ions' polarisation beyond it. The motion and its forces are only those within the cell. By the forces that set off that motion, the phonons' mean energy is 62 meV. That makes the band 0.71 eV wide at half its height in the cold, and 0.78 eV at 300 K. The two states' parabolas cross 1.4 eV up, which is the classical barrier to capture without light. Any error in HSE06's gap passes into these energies. Stiff modes rule the phonons' mean energy, and far softer ones the atoms' motion, so that Huang–Rhys factor can't be trusted. This isn't the light of a transition within Pt's own d or f shells, which wasn't calculated. In our tests of an earlier version of this method in GaN, emission peaks were 0.15 to 0.9 eV too low, or 4 to 26% of its gap.", "Where Pt has a partly filled d or f shell, its levels are less sure, since r²SCAN misplaces such a shell.", "With the Fermi level at the valence-band top, the formation energy is 1.31 eV at a charge of +4 and 33.59 eV at −4. By these runs those charges are never stable, and in a larger cell the defect may not keep them.", "With the Fermi level less than 0.24 eV above the valence-band top its energy is below zero, so it would form until it had pushed the Fermi level back.", "The size correction reaches 4.5 eV in the first supercell, so the energy at a charge of +3, +2 and −3 is less sure. HSE06 often makes so wide a gap too narrow, by a few tenths of an eV or, in the widest, by over 2 eV, so levels may lie further from one edge or both than is given, and one just inside the true gap may be missed. The edges' error also passes into the formation energies of charged states, and of those with a shallow or localised carrier.", "The chemical potentials rest on energies at 0 K in r²SCAN, by our DFT code, of the elements, the host and any competing phases, each relaxed within its symmetry and searched for lower magnetic states in small cells. Those phases were picked from lists of known and predicted crystals by earlier calculations and learned potentials' estimates, so one may have been missed. Unmeasured cells that seem to be only the host with a little of the guest weren't counted."], "on HSE06": ["Our DFT code then relaxed the perfect cell and 14 of the defect's structures in HSE06, on the same lattice. The perfect cell's atoms moved by up to 0.02 Å, which gained 0.04 eV, and the defect's structures were given the same moves beforehand. The valence-band top and the gap of 7.82 eV are HSE06's by our DFT code for the crystal's own cell, whose atoms were relaxed likewise, but on a k-mesh and with its symmetry kept. That widened the gap by 0.03 eV.", "At each structure's end our DFT code searched for a lower electronic state, with the net spin free. The atoms were held in that search, so it can miss a state that is lower only once they have moved. For the states that count it found none more than 0.03 eV lower.", "At a charge of −2 the defect was also relaxed from the structure and spin that it has in DD-RSH-CAM, which gave no clearly lower state that it holds tightly. At a charge of −4 the defect was also relaxed from the structure and spin that it has in DD-RSH-CAM, which gave no clearly lower state that it holds tightly. Last, this hybrid relaxed the defect straight from each supplied structure. At −2 and −3 that gave the state that counts, whose gain on relaxing is from there.", "With r²SCAN, VASP also relaxed the states that are stable or nearly so in a larger supercell, of 162 atoms whose images lie 13.8 Å apart, and corrected them likewise. That changed their energies by +0.15 eV at +3, +0.02 eV at +2, −0.02 eV at +1, −0.11 eV at 0, +0.20 eV at −1, +0.07 eV at −2, −0.08 eV at −3 and +0.78 eV at −4. HSE06 wasn't run in that cell, and its energies at those charges are given the same changes. Any other charge takes the change of the nearest one that was repeated, or of that one's earlier structure where the larger cell chose another.", "As the Fermi level rises through the gap, the defect's charge goes from +2 to +1, then 0, then −2. (+2/+1) lies 1.88 eV above the valence-band top and 5.94 eV below the conduction-band bottom. (+1/0) lies 3.59 eV above the valence-band top and 4.23 eV below the conduction-band bottom. (0/−2) lies 5.72 eV above the valence-band top and 2.10 eV below the conduction-band bottom. It takes more than one electron at once (negative U), and there the charge −1 lies 0.79 eV higher.", "Counting from the valence-band top, the study from r²SCAN's energies, in HSE06's gap of 7.79 eV on r²SCAN's structure, has (+2/+1) at 1.87 eV; (+1/0) at 3.45 eV; (0/−2) at 5.69 eV.", "At a charge of +2, it has 4 O at 2.01 to 2.14 Å. At a charge of +1, with one unpaired electron and 78% of the atoms' spin on one Pt, it has 2 O at 2.05 Å. At a charge of 0, it has 2 O at 1.99 to 2.07 Å and 1 Si at 2.33 Å. At a charge of −2, it has 1 O at 2.05 Å and 2 Si at 2.19 Å, and one O atom has moved 3.1 Å off its site.", "The defect's own relaxation in HSE06 gained 0.35 eV at +4, 0.05 eV at +3, 0.03 eV at +2, 0.01 eV at +1, 0.02 eV at 0, 0.06 eV at −1, 0.02 eV at −2, 0.03 eV at −3 and 0.04 eV at −4.", "At a charge of +1 the defect can capture an electron from the conduction-band bottom, which frees 4.23 eV. The atoms then move, by 6.5 amu^½ Å in mass-weighted distance, and give 1.50 eV to phonons, so the emission peaks at 2.74 eV. Of that relaxation, 0.38 eV is the correction for the cell's size, mostly for the ions' polarisation beyond it. The motion and its forces are only those within the cell. By the forces that set off that motion, the phonons' mean energy is 64 meV. That makes the band 0.73 eV wide at half its height in the cold, and 0.79 eV at 300 K. The two states' parabolas cross 1.3 eV up, which is the classical barrier to capture without light. Any error in HSE06's gap passes into these energies. Stiff modes rule the phonons' mean energy, and far softer ones the atoms' motion, so that Huang–Rhys factor can't be trusted. This isn't the light of a transition within Pt's own d or f shells, which wasn't calculated. This hybrid's light, as it's calculated here, wasn't checked against measurement.", "Where Pt has a partly filled d or f shell, its levels are less sure, since its starting structures and spins come mostly from semilocal functionals, and a hybrid too can misplace such a shell.", "HSE06 often makes so wide a gap too narrow, by a few tenths of an eV or, in the widest, by over 2 eV, so levels may lie further from one edge or both than is given, and one just inside the true gap may be missed."], "on DD-RSH-CAM": ["Our DFT code then relaxed the perfect cell and 13 of the defect's structures in DD-RSH-CAM, on the same lattice. The perfect cell's atoms moved by up to 0.10 Å, which gained 1.10 eV, and the defect's structures were given the same moves beforehand. The valence-band top and the gap of 10.96 eV are DD-RSH-CAM's by our DFT code for the crystal's own cell, whose atoms were relaxed likewise, but on a k-mesh and with its symmetry kept. That widened the gap by 0.13 eV. DD-RSH-CAM's share of exact exchange falls from 100% at short range to 42% at long range, which is the inverse of the crystal's electronic permittivity, and is half way between at 0.3 Å.", "At each structure's end our DFT code searched for a lower electronic state, with the net spin free. The atoms were held in that search, so it can miss a state that is lower only once they have moved. For the states that count it found none more than 0.03 eV lower.", "At a charge of −2 the defect was also relaxed from the structure and spin that it has in HSE06, which gave no clearly lower state that it holds tightly. Last, this hybrid relaxed the defect straight from each supplied structure. At −2 and −3 that gave the state that counts, whose gain on relaxing is from there.", "With r²SCAN, VASP also relaxed the states that are stable or nearly so in a larger supercell, of 162 atoms whose images lie 13.8 Å apart, and corrected them likewise. That changed their energies by +0.15 eV at +3, +0.02 eV at +2, −0.02 eV at +1, −0.11 eV at 0, +0.20 eV at −1, +0.07 eV at −2, −0.08 eV at −3 and +0.78 eV at −4. DD-RSH-CAM wasn't run in that cell, and its energies at those charges are given the same changes. Any other charge takes the change of the nearest one that was repeated, or of that one's earlier structure where the larger cell chose another.", "As the Fermi level rises through the gap, the defect's charge goes from +3 to +2, then +1, then 0, then −2, then −3. (+3/+2) lies 1.19 eV above the valence-band top and 9.77 eV below the conduction-band bottom. (+2/+1) lies 3.54 eV above the valence-band top and 7.42 eV below the conduction-band bottom. (+1/0) lies 6.17 eV above the valence-band top and 4.80 eV below the conduction-band bottom. (0/−2) lies 8.02 eV above the valence-band top and 2.94 eV below the conduction-band bottom. It takes more than one electron at once (negative U), and there the charge −1 lies 0.71 eV higher. (−2/−3) lies 10.47 eV above the valence-band top and 0.49 eV below the conduction-band bottom.", "Counting from the valence-band top, the study from r²SCAN's energies, in HSE06's gap of 7.8 eV, has (+2/+1) at 1.87 eV; (+1/0) at 3.45 eV; (0/−2) at 5.69 eV. That puts (+2/+1) 5.92 eV, (+1/0) 4.34 eV and (0/−2) 2.10 eV below HSE06's conduction-band bottom.", "At a charge of +3, with one unpaired electron and 76% of the atoms' spin on one Pt, it has 5 O at 1.94 to 2.25 Å. At a charge of +2, it has 4 O at 1.99 to 2.17 Å. At a charge of +1, with one unpaired electron and 83% of the atoms' spin on one Pt, it has 2 O at 2.07 Å. At a charge of 0, it has 2 O at 1.97 to 2.06 Å and 1 Si at 2.34 Å. At a charge of −2, it has 1 O at 2.05 Å and 2 Si at 2.18 Å, and one O atom has moved 3.1 Å off its site.", "The defect's own relaxation in DD-RSH-CAM gained 1.51 eV at +4, 0.29 eV at +3, 0.19 eV at +2, 0.12 eV at +1, 0.15 eV at 0, 0.24 eV at −1, 0.36 eV at −2, 0.37 eV at −3 and 0.54 eV at −4.", "At a charge of 0 the defect can capture a hole from the valence-band top, which frees 6.17 eV. The atoms then move, by 6.4 amu^½ Å in mass-weighted distance, and give 2.05 eV to phonons, so the emission peaks at 4.11 eV. Of that relaxation, 0.43 eV is the correction for the cell's size, mostly for the ions' polarisation beyond it. The motion and its forces are only those within the cell. By the forces that set off that motion, the phonons' mean energy is 59 meV, and so the Huang–Rhys factor is 35. That makes the band 0.82 eV wide at half its height in the cold, and 0.91 eV at 300 K. The two states' parabolas cross 2.1 eV up, which is the classical barrier to capture without light. Any error in DD-RSH-CAM's gap passes into these energies. Stiff modes rule the phonons' mean energy, so the Huang–Rhys factor is a lower bound. This isn't the light of a transition within Pt's own d or f shells, which wasn't calculated. This hybrid's light, as it's calculated here, wasn't checked against measurement.", "Where Pt has a partly filled d or f shell, its levels are less sure, since its starting structures and spins come mostly from semilocal functionals, and a hybrid too can misplace such a shell.", "In the study in r²SCAN, the last hole at a charge of +3 is bound hardly more deeply, if at all, than one that traps itself in the perfect crystal, which gains 0.68 eV with its self-interaction avoided. So it may belong or pass to the host, and that charge may not be stable. In our tests on oxides of Zn, Cd or main-group metals, DD-RSH-CAM's gap was usually wider than the measured one, in nine of them by 0.7 eV on average. So this gap may be too wide, and levels may lie nearer one edge or both than is given."]}, "run_times": ["HSE06 single point, with a search for lower states, in our DFT code (72 atoms): 142 s on 8 vCPUs (AMD EPYC).", "HSE06 relaxation, with a search for lower states, in our DFT code, 12 runs (72 to 73 atoms): 133 to 810 s each on 8 vCPUs (AMD EPYC, Intel Xeon).", "HSE06 band edges of the host in our DFT code (9 atoms): 10 s on 16 vCPUs (AMD EPYC).", "HSE06 relaxation of the host's own cell in our DFT code (9 atoms): 19 s on 8 vCPUs (AMD EPYC).", "HSE06 band edges of the host in our DFT code (9 atoms): 29 s on 8 vCPUs (Intel Xeon).", "DD-RSH-CAM single point, with a search for lower states, in our DFT code (72 atoms): 212 s on 8 vCPUs (AMD EPYC).", "DD-RSH-CAM relaxation, with a search for lower states, in our DFT code, 12 runs (72 to 73 atoms): 233 to 2,067 s each on 8 vCPUs (AMD EPYC, Intel Xeon).", "DD-RSH-CAM band edges of the host in our DFT code (9 atoms): 22 s on 16 vCPUs (AMD EPYC).", "DD-RSH-CAM relaxation of the host's own cell in our DFT code (9 atoms): 56 s on 8 vCPUs (AMD EPYC).", "DD-RSH-CAM band edges of the host in our DFT code (9 atoms): 30 s on 8 vCPUs (AMD EPYC).", "HSE06 relaxation, with a search for lower states, in our DFT code, 2 runs (72 to 73 atoms): 19 s each on one H200.", "DD-RSH-CAM relaxation, with a search for lower states, in our DFT code (72 atoms): 27 s on one H200.", "HSE06 relaxation, with a search for lower states, in our DFT code, 2 runs (73 atoms): 14 to 17 s each on one H100.", "HSE06 single point, with a search for lower states, in our DFT code (73 atoms): 18 s on one H200.", "DD-RSH-CAM relaxation, with a search for lower states, in our DFT code, 3 runs (72 to 73 atoms): 31 to 54 s each on one H100.", "DD-RSH-CAM single point, with a search for lower states, in our DFT code (73 atoms): 29 s on one H200.", "HSE06 single point of a reference in our DFT code (1 atoms): 17 s on 8 vCPUs (AMD EPYC).", "r²SCAN single point, with a search for lower states, in our DFT code, 5 runs (72 to 73 atoms): 40 to 146 s each on 8 vCPUs (AMD EPYC, AMD EPYC 9755, Intel Xeon).", "r²SCAN single point of a reference in our DFT code (1 atoms): 3 s on 8 vCPUs (AMD EPYC).", "G₀W₀ of the host in our DFT code (9 atoms): 6 s on 16 vCPUs (AMD EPYC).", "G₀W₀ of a doped supercell in our DFT code, 3 runs (73 atoms): 106 to 196 s each on 16 vCPUs (AMD EPYC 9755, Intel Xeon)."]}